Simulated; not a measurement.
{"formula": "Sr5Ga2Bi", "space_group": "I4/mcm", "property": "plasma frequency and Fermi velocity", "method": {"name": "r²SCAN", "program": "The DFT code and BoltzTraP2 26.3.1", "known_error": "In our tests on 28 metals, its plasma frequencies missed the measured ones by 13% in the median and were mostly too high, most of all in the magnets Fe and FeSn, at 1.7 and 2.6 times the measured."}, "notes": ["BoltzTraP2 interpolated the bands from 288 irreducible k-points. The sums over the Fermi surface are at 300 K, without spin–orbit coupling. The plasma frequency is Drude's, unscreened. All electrons are taken to have one mean free path λ, which isn't calculated. Correlations that make electrons heavier are left out.", "These are the figures of the magnetic order that is given, and can change much with that order."], "caution": "The crystal's structure or ground state is in some doubt; see the notes after the results.", "structure": {"cell": {"a": 8.565, "c": 15.651}, "sites": [["Sr", "4c", 0, 0, 0], ["Sr", "16l", 0.1747, 0.6747, 0.1386], ["Ga", "8h", 0.3924, 0.8924, 0], ["Bi", "4a", 0, 0, 0.25]], "relaxed_in": "r²SCAN", "starting_structure": "a calculated one from the Alexandria database"}, "values": {"plasma_frequency_eV": 1.67, "rms_fermi_velocity_1e5_m_per_s": 3.2, "resistivity_times_mean_free_path_1e-16_ohm_m2": 61.9, "lowest_plasma_frequency_eV": 1.44, "highest_plasma_frequency_eV": 1.77, "resistivity_times_mean_free_path_along_best_axis_1e-16_ohm_m2": 53.4, "resistivity_times_mean_free_path_along_worst_axis_1e-16_ohm_m2": 90.4, "spin_polarisation_of_current_percent": 7}, "ground_state": {"method": "r²SCAN", "program": "dft", "energy_above_hull_meV_per_atom": 0, "magnetic_order": "ferromagnetic", "kind_of_order_is_decided_in_this_method": false}, "notes_on_the_results": {"notes": ["The plasma frequency is 1.77 eV in the ab plane and 1.44 along c, with a root mean square of 1.67.", "The resistivity times λ is 53.4 × 10⁻¹⁶ Ω m² in the ab plane and 90.4 along c, with a harmonic mean of 61.9.", "The mean plasma frequency is 1.22 eV for the majority spin and 1.14 eV for the minority spin, which add in squares. In these sums the two spins have 0.26 and 0.11 states per eV and atom, with root-mean-square velocities of 2.78 and 4.04 × 10⁵ m/s. With one relaxation time, the current's spin polarisation is 7%, in favour of the majority spin.", "The remaining notes are on the crystal's structure and ground state.", "DFT often gives a metal weak moments that the real one lacks, so this one's may not be real."]}, "run_times": {"this_property": ["r²SCAN single point with band energies, 7 runs (16 atoms, 200 k-points, spin-polarised): from 34 s (bands at 20 k-points) to 3.2 min (bands at 320 k-points) on 16 vCPUs (AMD EPYC), summing to 12 min.", "BoltzTraP2, band interpolation and Boltzmann transport, 4 runs (16 atoms): from 2 s (14 bands, 20 irreducible k-points) to 4 s (14 bands, 288 irreducible k-points) on 4 vCPUs (Intel Xeon), summing to 12 s.", "Together these used 3.1 vCPU-hours."]}}